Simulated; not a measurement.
{"formula": "KPb2Cl5", "space_group": "P2_1/c", "property": "the optical frequencies, with the atoms that move in each", "method": {"name": "lattice dynamics at Γ, starting from the crystal as relaxed in r²SCAN-L", "program": "VASP 6.6.1", "run_in": "r²SCAN-L", "as_run": ["VASP calculated the vibrations at Γ from displacements in r²SCAN-L, for the relaxed crystal."], "in_general": "The harmonic frequencies at the zone centre of the primitive cell are calculated in the ground state's own method and magnetic order, for a metal or an insulator. They leave out the longitudinal shift, anharmonicity and the rest of the zone, so they can't show that a crystal is stable. Against 15 or more crystals' measurements, r²SCAN's and HSE06's highest frequency was typically 2 or 3% off, more if soft. Our DFT code gives the force constants, or VASP the forces on displaced atoms, from which our own scripts take them. The scripts impose the crystal's symmetry and the acoustic sum rule, and find the modes."}, "notes": ["VASP calculated the vibrations at Γ from displacements in r²SCAN-L, for the relaxed crystal."], "values": {"lowest_optical_vibration_at_Γ_in_cm⁻¹": 29, "highest_vibration_at_Γ_without_the_longitudinal_shift_in_cm⁻¹": 213}, "structure": {"cell": {"a": 8.843, "b": 7.962, "c": 12.548, "beta": 89.99}, "sites": [["K", "4e", 0.0095, 0.0468, 0.3286], ["Pb", "4e", 0.2443, 0.5684, 0.4937], ["Pb", "4e", 0.5106, 0.0054, 0.3247], ["Cl", "4e", 0.0412, 0.1762, 0.0849], ["Cl", "4e", 0.2642, 0.6903, 0.7205], ["Cl", "4e", 0.267, 0.154, 0.8115], ["Cl", "4e", 0.2753, 0.5401, 0.9984], ["Cl", "4e", 0.4576, 0.1649, 0.0999]], "relaxed_in": "r²SCAN-L", "starting_structure": "a measured one from the Crystallography Open Database"}, "notes_on_the_results": {"notes": ["Optical vibrations at Γ in cm⁻¹, each with the element that has the largest share of its kinetic energy: 29 (93% Pb), 32 (79% Pb), 34 (92% Pb), 34 (95% Pb), 35 (95% Pb), 38 (87% Pb), 38 (86% Pb), 40 (80% Pb), 41 (55% Pb), 44 (52% Pb), 44 (79% Pb), 45 (79% Pb), 48 (77% Pb), 48 (57% Pb), 51 (54% Pb), 54 (60% Pb), 55 (69% Pb), 57 (72% Pb), 61 (76% Pb), 63 (55% Cl), 65 (61% Pb), 66 (52% Pb), 72 (48% Cl), 73 (55% Cl), 73 (59% Cl), 74 (53% Cl), 76 (61% Cl), 76 (42% K), 76 (52% Cl), 78 (70% Cl), 83 (47% Pb), 86 (42% Pb), 88 (65% Cl), 88 (51% Cl), 89 (49% Cl), 90 (57% K), 95 (50% Cl), 96 (80% Cl), 99 (62% Cl), 100 (67% Cl), 101 (79% Cl), 105 (53% Cl), 105 (64% K), 106 (60% Cl), 106 (45% Cl), 106 (60% Cl), 107 (57% K), 110 (68% Cl), 110 (81% Cl), 111 (88% Cl), 114 (86% Cl), 115 (53% K), 121 (94% Cl), 121 (72% Cl), 122 (45% Cl), 123 (84% Cl), 125 (69% Cl), 125 (86% Cl), 125 (97% Cl), 127 (93% Cl), 130 (75% Cl), 131 (95% Cl), 133 (94% Cl), 136 (93% Cl), 136 (96% Cl), 139 (93% Cl), 140 (97% Cl), 142 (90% Cl), 146 (97% Cl), 148 (92% Cl), 150 (98% Cl), 153 (96% Cl), 153 (88% Cl), 154 (95% Cl), 156 (95% Cl), 156 (96% Cl), 157 (95% Cl), 160 (97% Cl), 162 (98% Cl), 164 (97% Cl), 170 (96% Cl), 172 (95% Cl), 172 (92% Cl), 174 (93% Cl), 186 (95% Cl), 193 (95% Cl), 194 (93% Cl), 194 (98% Cl), 203 (96% Cl), 207 (97% Cl), 208 (93% Cl), 213 (99% Cl), 213 (97% Cl). In a polar crystal these are the transverse frequencies.", "Each element's frequency in cm⁻¹, if one of its atoms moved in every primitive cell, all in step, with the other atoms held, as a root mean square over sites and directions: K 97, Pb 67 and Cl 138. The root mean square of all the frequencies at Γ, with the three acoustic ones as zero, is 119 cm⁻¹."]}, "run_times": {"this_calculation": ["VASP, r²SCAN-L forces in one displaced cell for Γ phonons, 48 runs (32 atoms, 12 k-points): 7.4 to 41 min each on 16 vCPUs, summing to 9.4 h."]}}